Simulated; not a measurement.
{"title": "A matched pair for the selective deposition of Ru: Ru(PhEt)(Et-chd), with AcOH as the inhibitor, on Ru(0001) and on SiOCH", "precursor": "Ru(PhEt)(Et-chd) [(1-ethyl-1,4-cyclohexadiene)(ethylbenzene)ruthenium]", "inhibitor": "AcOH [acetic acid]", "co-reactant": "H₂ [hydrogen]", "series": ["Selective deposition: each precursor, after AcOH [acetic acid], on two surfaces. The first is bare Ru(0001), and the second is methylated amorphous SiO₂ (a model of SiOCH), with 2.8 Si–CH₃ and 1.4 OH per nm²", "Selective deposition: Ru(PhEt)(Et-chd) [(1-ethyl-1,4-cyclohexadiene)(ethylbenzene)ruthenium], after each inhibitor, on two surfaces. The first is bare Ru(0001), and the second is methylated amorphous SiO₂ (a model of SiOCH), with 2.8 Si–CH₃ and 1.4 OH per nm²"], "method": "Plane-wave PAW DFT, on periodic slabs. Learned potentials quenched any glass and proposed the poses and paths, and r²SCAN+rVV10 refined the lowest, so it gives the structures, bond lengths and charges. The other functionals' energies are single points on those structures, with hybrids only where the slab has a gap. A lower pose or path may exist, and only a few sorts of first reaction were searched. On a layer those were up to three sorts at what is left of the surface, and one attack on the inhibitor.", "known_errors": "Such calculations failed our test of whether they predict a measured selectivity. A kinetic rule, which we fixed beforehand, turned their energies into a call of growth on one surface, on the other, or with no selectivity. It was right for 22 of 50 published cases (44%), where always saying “no selectivity” is right for 25. Of the 25 selective cases it got 6 and had 3 backwards, and it called 9 of the other 25 selective. Where all the functionals agreed it was right for 19 of 38. On 24 further cases it got 11, as does that same guess. This tests the slabs, the energies and that rule together, and says nothing of any one energy's accuracy. The simpler comparisons of rates that are given here weren't tested themselves, and neither they nor the methods' agreement should be read as a forecast of whether or where a film grows. Each surface is one small, ideal patch, which is taken to stay as it is. A rate is that of the most reactive site that was found, however scarce, so a face with few such sites can seem as reactive as one with many. Steps, grain boundaries, dirt, later reactions, the precursor's decomposition in the gas and the growth of nuclei are left out, so a ratio of first steps' rates isn't a film's selectivity. This method's transition states missed our check against measurements: r²SCAN+rVV10 put 18 of 19, mostly of small molecules on silicon and metals, lower against the gas than experiments do, and was off by 0.38 eV on average (76% of their mean size, or 3.7 decades in a rate at 250 °C), and rev-vdW-DF2 by 0.30 eV (59%). A second check judged r²SCAN+rVV10's mean errors by pass marks that we fixed beforehand. Its measurements are mostly of small molecules, and its desorptions mostly of weakly bound ones, near 200 K. The 55 free-energy barriers to desorption from metals were 22% off, mostly too high, which passes, but is no better than guessing one value for all (rev-vdW-DF2 was 30% off, mostly too low, and misses). Without Au and Ag r²SCAN+rVV10's error is 32%, which would miss. The 31 on bare oxides and graphite were 18% off, which passes (rev-vdW-DF2 was 29% off, and misses). The 20 prefactors of desorption were 1.5 decades off, mostly too high, which only just passes, but is no better than guessing one value for all. The 16 free-energy barriers to a first reaction on metals were 26% off, mostly too low, which misses (rev-vdW-DF2 was 26% off, mostly too low, and misses). The 14 free-energy barriers to a layer's decomposition on metals were 51% off, mostly too high, which misses, and is no better than guessing one value for all (rev-vdW-DF2 was 50% off, and misses). The worst was four times too high, in a perfect layer that left its fragments no free site, and 3 more layers gave no value. The 10 chances that a precursor reacts at a collision were 4.2 decades off, too high in 8, which misses, and is no better than guessing one value for all (rev-vdW-DF2 was 4.0 decades off, too high in 8, and misses). About half of those references are our estimates from the dose that saturates a face, whereas the calculation is for its best site. The 12 chances that H₂ or CH₄ reacts at a collision with a metal were 1.6 decades off, too high in 12, which passes (rev-vdW-DF2 was 1.0 decades off, too high in 10, and passes). The 43 full layers' densities were 27% off, which misses. On metals the outcome was right for 42 of 43 molecules that react on heating, and 18 of 27 that leave whole, which misses. Another 5 of its slowest cases hadn't ended. No rate was checked for a precursor of Mo, Ru or Hf, on a native oxide, or for any precursor on a layer. The SiOCH slab may not be in its lowest form. ", "definitions": "Energies are electronic ones, in eV, with no zero-point term. A binding energy, a top and a reaction energy count from the surface and the molecule apart, and are negative where they lie lower. A reaction's top is its highest saddle, or what stands in for one, and its products may lie higher still. Its barrier is that top above the whole molecule's bound state, as it's given. No barrier was searched between that state and the gas or a path's start, so the desorption barrier is taken as the binding's size. A reaction's values are those of the site where its path was followed, and its product may lie lower at another. A table of the fastest reaction's rates takes each method's own fastest at each temperature. But on a layer each reaction's way in from the gas was followed too, and gives the top where it's the harder step. A layer's loss counts from the intact layer, with any co-reactant apart. It's that of one of the better-held molecules, so a weaker one may go sooner, and the last ones later. A method that has no value for it is given r²SCAN+rVV10's in the fates. Those and the uptakes are a freshly dosed layer's, before any co-reactant. A star marks what is bound to the surface, and ·H a molecule or ligand that has taken up a hydrogen.", "rates": {"about": "Rates are by transition-state theory, from each named method's energies on r²SCAN+rVV10's structures, with a value for each temperature. The spread is the range of the methods' logarithms. rev-vdW-DF2 and optB88-vdW are close kin, so their agreement shows little. Gases are ideal, with their translation, rigid rotation, symmetry number and spin. Calculated vibrations are r²SCAN+rVV10's harmonic ones, of the whole molecule and of the surface's light atoms that it engages. A small imaginary one counts as real, and any under 50 cm⁻¹ is raised to that. Estimated vibrations come from a rule of ours, which turns a gas's rigid motions into soft vibrations and is fitted to calculated ones, so their prefactors are only typical ones. On 919 calculated states, most of them outside that fit, it misses the free energy's thermal part by 12% on average (about 13-fold in a rate at 280 °C), and by far more with bulky ligands, so it's shifted to match a like calculated state where there is one. For a bulky precursor that is bonded or reacting on an insulator's layer, that shift instead comes from fits of ours to how tightly its structure is held, made on about 4,000 calculated states. With each face left out in turn, they miss those states' thermal part by 5% on average (about threefold in a rate at 250 °C). They're less sure in the most crowded states, and at a top that is no saddle. On a conductor's layer the same fits are used, and are less sure, since they were made on insulators. They're corrected there by half of their mean miss on the clean face, for that precursor or else for others. Every site is taken to cover 0.2 nm², to match the calculated one, to ignore its neighbours and to trap each molecule that strikes it while it's empty. Desorption follows from that by detailed balance. “At once” marks a constant over kT/h, about 10¹³ s⁻¹, where this theory fails and no spread is given. A reaction's rate is how fast an unreacted site is converted for good, if that were its only reaction. A product can fall back until its by-product leaves, or until a further step uses it up, which is assumed to take a second. Only the time that a site spends unreacted is counted, so a rate can exceed that step's. A layer's group that leaves as a molecule counts as lost only once it's in the gas. An H atom that splits off an arriving molecule on a metal is assumed not to return. The rate includes the wait for a molecule, so it can't exceed the collisions, and methods that all reach that limit may still differ on the barrier. Tunnelling, other conformers and a weakly bound molecule's free gliding are left out, so the spread isn't the whole error. These are single steps on an ideal face, and not rates of growth.", "celsius": [150, 250, 350], "pressures_Pa": {"precursor": 10, "inhibitor": 100, "co-reactant": 100}}, "surfaces": {"Ru(0001)": {"is": "bare Ru(0001)", "work_function_eV": {"r²SCAN+rVV10": 5.15}}, "SiOCH": {"is": "methylated amorphous SiO₂ (a model of SiOCH), with 2.8 Si–CH₃ and 1.4 OH per nm²", "note": "This is one patch of 1.5 nm² of one glass, whose sites differ from each other and from other patches'. It has strained small rings, and hollows about 5 Å deep. Its methyls are all on top, where a real low-k film also has them inside, and often pores.", "slab's_band_edges_from_the_vacuum_eV": {"r²SCAN+rVV10": {"highest_filled": -7.73, "lowest_empty": -1.43}, "HSE06-D3(BJ)": {"highest_filled": -8.57, "lowest_empty": -1.24}}}}, "precursor_on_the_clean_surfaces": {"Ru(0001)": {"cell": "1.01 nm², 64 atoms before the gas, 3×3 k-points and 510 eV", "doubts": ["Some of these results are doubtful; see the notes after them."], "whole_molecule": {"held_by": "4 bonds between its Ru and the face's Ru and 4 bonds between its C and the face's Ru", "shortest_distances_Å": {"its Ru to the face's Ru": 2.38, "its C to the face's Ru": 2.14}, "its_most_stretched_bond": "Ru–C, by 91%", "bader_charge_of_the_bound_molecule_e": -0.54, "binding_energy_eV": {"r²SCAN+rVV10": -3.4, "rev-vdW-DF2": -2.82, "optB88-vdW": -2.79, "spread": "0.61 eV (18%)"}, "vibrations": "calculated", "desorption": {"log10_prefactor_per_second_at_250_C": 18.6, "log10_rate_constant_per_second": {"r²SCAN+rVV10": [-23.3, -15.2, -9.8], "rev-vdW-DF2": [-16.3, -9.6, -5.1], "optB88-vdW": [-16.0, -9.3, -4.9], "spread": [7.3, 5.9, 4.9]}}}, "fastest_reaction_by_r²SCAN+rVV10_at_250_C": {"equation": "Ru(PhEt)(Et-chd) → Ru(PhEt)* + Et-chd*", "doubts": ["Some of these results are doubtful; see the notes after them."], "sort": "scission of its Ru–Et-chd bond", "lengths_at_its_top_Å": {"Ru–C, parting": 2.86}, "bader_charge_of_the_gas's_atoms_at_its_end_e": -0.43, "reaction_energy_eV": {"r²SCAN+rVV10": -4.92, "rev-vdW-DF2": -4.2, "optB88-vdW": -4.24, "spread": "0.72 eV (15%)"}, "vibrations": "calculated", "log10_prefactor_per_second_at_250_C": 14.5, "notes_on_the_results": {"doubts": ["Its saddle is that of one stage of the reaction, and wasn't joined to the reactants and the product, so a higher one may lie on the way.", "On its path the molecule comes near its periodic image, so the values include that contact."]}}, "notes_on_the_results": {"doubts": ["The bound molecule comes within 2.3 Å of its periodic image, so its energy includes that contact.", "The bound molecule has a bond far longer than in the gas (Ru–C, by 91%), so it's only loosely called whole. Its binding, and the barriers that count from it, are those of a molecule that has already opened or partly come apart."]}}}, "inhibitor_on_the_clean_surfaces": {"Ru(0001)": {"cell": "1.01 nm², 64 atoms before the gas, 3×3 k-points and 540 eV", "whole_molecule": {"held_by": "1 bond between its O and the face's Ru", "shortest_distances_Å": {"its O to the face's Ru": 2.15}, "its_most_stretched_bond": "O–H, by 4%", "bader_charge_of_the_bound_molecule_e": -0.04, "binding_energy_eV": {"r²SCAN+rVV10": -1.11, "rev-vdW-DF2": -0.92, "optB88-vdW": -0.95, "spread": "0.19 eV (17%)"}, "vibrations": "calculated", "desorption": {"log10_prefactor_per_second_at_250_C": 16.7, "log10_rate_constant_per_second": {"r²SCAN+rVV10": [4.2, 6.6, 8.2], "rev-vdW-DF2": [6.4, 8.4, 9.7], "optB88-vdW": [6.1, 8.1, 9.5], "spread": [2.2, 1.8, 1.5]}}}, "fastest_reaction_by_r²SCAN+rVV10_at_250_C": {"equation": "AcOH → OAc* + H*, by O–H scission", "doubts": ["Some of these results are doubtful; see the notes after them."], "sort": "scission of its O–H bond", "lengths_at_its_top_Å": {"O–H, parting": 1.25}, "bader_charge_of_the_gas's_atoms_at_its_end_e": -0.89, "vibrations": "calculated and estimated", "log10_prefactor_per_second_at_250_C": 12.8, "notes_on_the_results": {"doubts": ["Its reaction energy is that of a lower form of the product, to which no way was calculated."]}}, "other_reactions": [{"equation": "AcOH → C₂H₃O₂* + H*, by C–H scission", "doubts": ["Some of these results are doubtful; see the notes after them."], "notes_on_the_results": {"doubts": ["Its reaction energy is that of a lower form of the product, to which no way was calculated."]}}]}, "SiOCH": {"cell": "1.45 nm², 109 atoms before the gas, 1×1 k-points and 540 eV", "doubts": ["Some of these results are doubtful; see the notes after them."], "whole_molecule": {"held_by": "1 hydrogen bond between its O and the face's H and 1 hydrogen bond between its H and the face's O", "shortest_distances_Å": {"its O to the face's H": 1.76, "its H to the face's O": 1.98}, "bader_charge_of_the_bound_molecule_e": 0.01, "binding_energy_eV": {"r²SCAN+rVV10": -0.85, "rev-vdW-DF2": -0.79, "optB88-vdW": -0.95, "HSE06-D3(BJ)": -0.86, "ωB97M-V": -0.85, "spread": "0.16 eV (19%)"}, "vibrations": "calculated", "desorption": {"log10_prefactor_per_second_at_250_C": 17.1, "log10_rate_constant_per_second": {"r²SCAN+rVV10": [8.2, 9.9, 11.1], "rev-vdW-DF2": [8.9, 10.5, 11.5], "optB88-vdW": [7.0, 8.9, 10.2], "HSE06-D3(BJ)": [8.1, 9.9, 11.0], "ωB97M-V": [8.2, 9.9, 11.1], "spread": [1.9, 1.6, 1.3]}}}, "fastest_reaction_by_r²SCAN+rVV10_at_250_C": {"equation": "OH* + AcOH → OAc* + H₂O", "sort": "condensation of its O–H with the face's O–H group", "lengths_at_its_top_Å": {"O–H, parting": 1.18, "Si–O, parting": 1.8, "H–O, forming": 1.21, "Si–O, forming": 1.83}, "reaction_energy_with_the_by_product_in_the_gas_eV": {"r²SCAN+rVV10": 0.08, "rev-vdW-DF2": 0.09, "optB88-vdW": 0.02, "HSE06-D3(BJ)": 0.06, "ωB97M-V": 0.04, "spread": "0.07 eV"}, "desorption_barrier_of_the_by_product_eV": {"r²SCAN+rVV10": 0.4, "rev-vdW-DF2": 0.36, "optB88-vdW": 0.4, "HSE06-D3(BJ)": 0.39, "ωB97M-V": 0.37, "spread": "0.04 eV (10%)"}, "vibrations": "calculated", "log10_prefactor_per_second_at_250_C": 11.6}, "other_reactions": [{"equation": "AcOH → OAc* + H*, by O–H scission, opening one of the face's Si–O bonds", "notes_on_the_results": {"doubts": ["At 250 °C its product mostly falls back."]}}], "notes_on_the_results": {"doubts": ["The search for poses also met a reacted state (AcOH → C₂H₄O₂(CH₃)*, with what it took from the face in brackets) at about -1.0 eV in r²SCAN+rVV10, below the bound molecule and every product on the surface that is given. No path to it is given, so the molecule may be held more firmly than these values and rates suggest."]}}}, "inhibitor_layers": {"Ru(0001)": {"form": "a layer of C₂H₃O₂ from AcOH, held by O–Ru bonds (AcOH → C₂H₃O₂* + ½ H₂)", "molecules_in_the_cell": 12, "molecules_per_nm2": 7.6, "height_Å": 4.6, "bonds_to_the_face": {"O–Ru": {"for_each_molecule": 2.0, "mean_Å": 2.08}}, "share_of_the_face_hidden_from_above": 0.99, "widest_opening_from_above_Å": 0.4, "widest_opening_with_one_missing_Å": 2.1, "energy_of_adding_the_first_eV": {"r²SCAN+rVV10": -1.55, "rev-vdW-DF2": -1.35, "optB88-vdW": -1.44, "spread": "0.20 eV (13%)"}, "loss_by_heat": {"equation": "C₂H₃O₂* → C₂H₃O* + O*", "doubts": ["An acid's layer on a metal may also decompose by C–H scission, which wasn't searched, and so may go far sooner than this.", "Some of these results are doubtful; see the notes after them."], "reaction_energy_eV": {"r²SCAN+rVV10": 2.07, "rev-vdW-DF2": 2.01, "optB88-vdW": 2.04, "spread": "0.06 eV (3%)"}, "vibrations": "calculated and estimated", "log10_rate_of_crossing_its_top_per_molecule_per_second": {"r²SCAN+rVV10": [-19.1, -12.9, -8.7], "rev-vdW-DF2": [-18.3, -12.3, -8.2], "optB88-vdW": [-19.3, -13.0, -8.8], "spread": [1.0, 0.7, 0.6]}, "notes_on_the_results": {"doubts": ["By r²SCAN+rVV10 at 250 °C its product mostly falls back, so its rate of crossing is an upper limit on its decomposing by this path.", "In C₂H₃O₂* → C₂H₃O* + O* nothing was followed to the gas. Its products lie where the path ended, which may be far above their lowest places. So the molecule may decompose nearly as fast as it crosses that top."]}}, "loss_by_H₂": {"equation": "C₂H₃O₂* + H₂ → AcOH + H*", "doubts": ["Some of these results are doubtful; see the notes after them."], "reaction_energy_with_the_by_product_in_the_gas_eV": {"r²SCAN+rVV10": 1.78, "rev-vdW-DF2": 1.55, "optB88-vdW": 1.76, "spread": "0.23 eV (13%)"}, "vibrations": "calculated", "notes_on_the_results": {"doubts": ["This is of H₂'s binding. The face has rearranged under the bound molecule, in that 1 of its Ru–O bonds parted. The binding includes that, and no barrier to it was searched for."]}}}, "SiOCH": {"form": "a layer of C₂H₃O₂ from AcOH, held by O–Si bonds, in place of some of the face's OH (AcOH + OH* → C₂H₃O₂* + H₂O)", "doubts": ["Some of these results are doubtful; see the notes after them."], "molecules_in_the_cell": 1, "molecules_per_nm2": 0.7, "height_Å": 2.2, "bonds_to_the_face": {"O–Si": {"for_each_molecule": 1.0, "mean_Å": 1.66}}, "share_of_the_face_hidden_from_above": 0.12, "widest_opening_from_above_Å": 12.2, "face's_protons_left_in_the_cell": {"O–H": 1}, "energy_of_adding_the_first_eV": {"r²SCAN+rVV10": 0.01, "rev-vdW-DF2": 0.06, "optB88-vdW": -0.03, "HSE06-D3(BJ)": 0.01, "ωB97M-V": -0.04, "spread": "0.10 eV"}, "loss_by_H₂": {"equation": "C₂H₃O₂* + H₂ → AcOH + H*", "reaction_energy_with_the_by_product_in_the_gas_eV": {"r²SCAN+rVV10": 1.08, "rev-vdW-DF2": 0.92, "optB88-vdW": 1.07, "HSE06-D3(BJ)": 0.93, "ωB97M-V": 1.06, "spread": "0.16 eV (15%)"}, "vibrations": "calculated"}, "notes_on_the_results": {"doubts": ["The layer that we call full hides 12% of the face, not counting the face's own groups, and has an opening 12.2 Å wide. Molecules in another form might fill that."]}}}, "precursor_on_a_full_layer": {"Ru(0001)": {"cell": "1.57 nm², with 184 atoms in the slab and its layer, 2×2 k-points and a cutoff of 540 eV", "whole_molecule": {"held_by": "no bond or hydrogen bond, going by distances", "shortest_distances_Å": {"its H to an inhibitor's H": 2.33}, "height_of_its_Ru_above_the_undisturbed_layer's_highest_heavy_atom_Å": 4.9, "bader_charge_of_the_bound_molecule_e": 0.01, "binding_energy_eV": {"r²SCAN+rVV10": -0.54, "rev-vdW-DF2": -0.45, "optB88-vdW": -0.68, "spread": "0.23 eV (43%)"}, "vibrations": "estimated", "desorption": {"log10_rate_constant_per_second": {"r²SCAN+rVV10": ["at once", "at once", "at once"], "rev-vdW-DF2": ["at once", "at once", "at once"], "optB88-vdW": [12.3, "at once", "at once"]}}}}, "SiOCH": {"cell": "1.45 nm², with 114 atoms in the slab and its layer, 1×1 k-points and a cutoff of 540 eV", "doubts": ["Some of these results are doubtful; see the notes after them."], "not_searched": ["The clean face's reaction O–H* + Ru(PhEt)(Et-chd) → O–Ru(Et-chd)(PhEt·H)* wasn't searched here.", "The products of loss of its Et-chd to the gas didn't keep their bonds as DFT relaxed them."], "whole_molecule": {"held_by": "no bond or hydrogen bond, going by distances", "shortest_distances_Å": {"its H to the face's Si": 2.93}, "height_of_its_Ru_above_the_undisturbed_layer's_highest_heavy_atom_Å": 1.3, "bader_charge_of_the_bound_molecule_e": 0.01, "binding_energy_eV": {"r²SCAN+rVV10": -0.79, "rev-vdW-DF2": -0.73, "optB88-vdW": -1.08, "HSE06-D3(BJ)": -0.91, "ωB97M-V": -0.9, "spread": "0.35 eV (44%)"}, "vibrations": "estimated", "desorption": {"log10_prefactor_per_second_at_250_C": 19.1, "log10_rate_constant_per_second": {"r²SCAN+rVV10": [11.0, 12.6, "at once"], "rev-vdW-DF2": [11.7, "at once", "at once"], "optB88-vdW": [7.5, 9.8, 11.2], "HSE06-D3(BJ)": [9.5, 11.4, 12.6], "ωB97M-V": [9.7, 11.5, 12.7], "spread": [4.2, null, null]}}}, "fastest_reaction_by_r²SCAN+rVV10_at_250_C": {"equation": "O–H* + Ru(PhEt)(Et-chd) → O–Ru(PhEt)(Et-chd·H)*", "doubts": ["Some of these results are doubtful; see the notes after them."], "sort": "addition of the face's O–H to its Et-chd ligand and its Ru", "lengths_at_its_top_Å": {"O–H, parting": 1.72, "H–C, forming": 1.15, "Ru–O, forming": 2.8}, "reaction_energy_eV": {"r²SCAN+rVV10": 0.13, "rev-vdW-DF2": 0.28, "optB88-vdW": -0.21, "HSE06-D3(BJ)": 0.24, "ωB97M-V": 0.05, "spread": "0.49 eV (377%)"}, "vibrations": "estimated", "log10_prefactor_per_second_at_250_C": 12.6, "notes_on_the_results": {"doubts": ["By r²SCAN+rVV10 at 250 °C its product mostly falls back, so its rate rests on the assumed further step, and would be higher if that is quicker."]}}, "other_reactions": [{"equation": "[C₂H₃O₂]* + Ru(PhEt)(Et-chd) → [C₂H₃O₂]Ru(PhEt)* + Et-chd, where the inhibitor's group is in square brackets", "r²SCAN+rVV10": {"reaction_energy_with_the_by_product_in_the_gas_eV": 2.64}, "notes_on_the_results": {"doubts": ["It rises to its products, with no saddle.", "In the learned potential its products didn't keep the equation's bonds while they lay together on the surface, so only their energy apart is given."]}}], "notes_on_the_results": {"doubts": ["The bound precursor comes within 2.6 Å of its periodic image, so its energy includes that contact."]}}}, "precursor_on_a_layer_with_one_molecule_missing": {"Ru(0001)": {"cell": "1.57 nm², with 177 atoms in the slab and its layer, 2×2 k-points and a cutoff of 540 eV", "whole_molecule": {"held_by": "no bond or hydrogen bond, going by distances", "shortest_distances_Å": {"its H to an inhibitor's H": 2.2}, "height_of_its_Ru_above_the_undisturbed_layer's_highest_heavy_atom_Å": 3.9, "bader_charge_of_the_bound_molecule_e": 0.01, "binding_energy_eV": {"r²SCAN+rVV10": -0.6, "rev-vdW-DF2": -0.52, "optB88-vdW": -0.8, "spread": "0.28 eV (47%)"}, "vibrations": "estimated", "desorption": {"log10_rate_constant_per_second": {"r²SCAN+rVV10": ["at once", "at once", "at once"], "rev-vdW-DF2": ["at once", "at once", "at once"], "optB88-vdW": [10.9, 12.5, "at once"]}}}}, "SiOCH": "The cell holds one molecule, so this is the clean surface."}, "comparison": {"about": "These are calculated steps on ideal slabs, and no forecast of whether or where a film grows, even where the methods agree. A rule that we built on such steps called 22 of 50 published cases of selective deposition rightly (44%), where always saying “no selectivity” gets 25. What follows comes from the same states as the rates above. The precursor's uptake is how often an empty site gains it for at least a second. Where the bound molecule stays that long, every collision is assumed to count, less any that a calculated saddle before that state turns back. Otherwise it's the collisions times the chance of its likeliest reaction that leaves its central atom there. It has a range where a product can fall back or carry that atom off, or where the whole molecule, if it ignored its neighbours, would fill most sites but leaves within a second, as the further step that uses that state up takes a second or no time. Where r²SCAN+rVV10 has a by-product leave within that second, its calculated exit is the further step, and gives no range. By our own criterion the inhibitor stays where a lone molecule takes the layer's form within 100 s at 100 Pa, and then can't return to the gas within a second. A form that loses an H to a metal, or an acidic one to a bare metallic nitride's N or a metal's adsorbed O (whose hop to the metal is assumed), stays instead unless it's over 0.2 eV uphill in free energy, with that H adsorbed or gone as H₂ at 0.1 Pa, and always where we lack the H's energy. The layer is then taken to be complete, unless heat removes one of its molecules, or takes one over the top of a scission on a metal (other than a β hydrogen's), within a second, which may only thin it, and the precursor then has no rate. Nor has it where a form that wouldn't last crosses such a top, or loses one of two fragments other than H, sooner than it returns to the gas. Otherwise, where no form stays the surface is taken to be clean, though a few molecules may still break there, and where only another form does, whose layer wasn't calculated, the precursor has no rate. A layer is full by our own cut-off on what a further molecule gains, and a missing molecule's site is as it was before the inhibitor came. Further bonds, cross-links and reactions of a molecule's leftover ligands are left out, and only a few sorts of loss were searched. A form that has given off a by-product is assumed not to return, though on a hydroxylated oxide it might, by taking a neighbouring OH's proton.", "the_inhibitor's_fate": {"Ru(0001)": {"note": "These leave out a possible way of decomposing, which wasn't searched.", "r²SCAN+rVV10": ["stays", "stays", "stays"], "rev-vdW-DF2": ["stays", "stays", "stays"], "optB88-vdW": ["stays", "stays", "stays"]}, "SiOCH": {"note": "These leave out its decomposition, which has no calculated rate.", "r²SCAN+rVV10": ["stays", "stays", "stays"], "rev-vdW-DF2": ["stays", "stays", "stays"], "optB88-vdW": ["stays", "stays", "stays"], "HSE06-D3(BJ)": ["stays", "stays", "stays"], "ωB97M-V": ["stays", "stays", "stays"]}}, "log10_of_the_precursor's_uptake_on_Ru(0001)_over_that_on_SiOCH": {"without the inhibitor": {"r²SCAN+rVV10": ["11.9 to 14.0", "10.9 to 15.0", "10.1 to 15.8"], "rev-vdW-DF2": ["13.2 to 15.8", "11.9 to 16.6", "11.0 to 17.1"], "optB88-vdW": ["8.7 to 10.7", "8.3 to 12.4", "7.9 to 13.6"], "spread": [5.1, 4.2, 3.5]}}, "at_250_C": {"the inhibitor": "By r²SCAN+rVV10, on Ru(0001) the inhibitor stays, and on SiOCH it stays. On Ru(0001) the layer may decompose far sooner than calculated, by a scission that wasn't searched. On SiOCH the layer that we call full hides only 12% of the face, not counting any groups of the face's own. On SiOCH no rate is given for the layer's loss by heat. The film's own surface is like Ru(0001), so in this model further doses of the inhibitor would fare on the film as they do there.", "without the inhibitor": "By r²SCAN+rVV10, on Ru(0001) the precursor binds by 3.4 eV and stays, and is assumed to be taken up at every collision, which is an upper limit, as any barrier on its way in is left out. On Ru(0001) its bound state already has a bond far longer than in the gas, and so is partly reacted. On SiOCH the precursor is taken up by reacting (O–H* + Ru(PhEt)(Et-chd) → O–Ru(PhEt)(Et-chd·H)* (one of its paths)), at under 10^-10 s⁻¹, or at about 10^-7 s⁻¹ if the product of another path (O–H* + Ru(PhEt)(Et-chd) → O–Ru(Et-chd)(PhEt·H)*), which can fall back, is used up at once. On SiOCH that reaction may have an easier way than the one that is given, so the rate may be too low. On SiOCH the uptake leaves out one more reaction, which has no sound top, and is probably slower. Its calculated uptake is at least tenfold faster on Ru(0001) by all 3 methods."}}, "run_times": {"about": "Measured hours of all the calculations that this pair draws on, most of which other records share. A card is a GPU.", "programs": ["dft", "dft", "PET-MAD-S 1.6.0", "dft-python", "simple-dftd3 1.7"], "r²SCAN+rVV10": {"core_hours": 1993.66, "card_hours": 0.59}, "rev-vdW-DF2": {"core_hours": 196.8}, "optB88-vdW": {"core_hours": 205.28}, "HSE06-D3(BJ)": {"core_hours": 0.32, "card_hours": 0.19}, "ωB97M-V": {"core_hours": 1.04, "card_hours": 0.43}, "searches, and other runs": {"core_hours": 886.53, "card_hours": 0.31}}}